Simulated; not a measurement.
{"formula": "Mg14SiBi", "space_group": "P-6m2", "property": "relaxed structure and formation energy", "method": {"name": "r²SCAN", "program": "dft", "known_error": "On alloys and other crystals with few anions or none in our tests, it missed measured formation enthalpies by 0.05 eV per atom and volumes by 1.5% on average. Its competing phases and elements may have used any of our builds. Put on one zero, their energies agreed within 0.13 meV per atom in nine of ten, but about one magnetic run in fifty ended in another state."}, "notes": ["A learned potential took the relaxation's first steps, and DFT finished it. No distortion of lower symmetry was looked for, except any that an order of spins or orbitals brings, so the crystal may be unstable against one.", "The values with spin–orbit coupling rest on a further run, with no atom moved. All the others leave it out.", "The hull is built from a list of measured and predicted phases of these elements, in the same method. Most of those were relaxed by a learned potential and then loosely by DFT, which in a few left the potential's cell as it was.", "Without spin–orbit coupling, which lowers free atoms of Tl, Pb, Bi and Po, the cohesive energy is too high.", "The states at the Fermi level are averaged over about 0.1 eV.", "A label such as Mg1 counts that element's sites, in the structure's order.", "The formation energy is relative to hcp Mg, diamond Si and rhombohedral Bi.", "The relaxed crystal is itself among the listed phases, one from the Materials Project."], "caution": "Some of these results are doubtful; see the notes after them.", "structure": {"cell": {"a": 6.301, "c": 10.319}, "sites": [["Mg", "2g", 0, 0, 0.251], ["Mg", "3j", 0.8357, 0.1643, 0], ["Mg", "3k", 0.8327, 0.1673, 0.5], ["Mg", "6n", 0.4998, 0.5002, 0.2383], ["Si", "1c", "1/3", "2/3", 0], ["Bi", "1d", "1/3", "2/3", 0.5]], "relaxed_in": "r²SCAN", "before_relaxation": {"source": "a calculated one from the Alexandria database", "space_group": "P-6m2", "cell": {"a": 6.448, "c": 10.04}, "sites": [["Mg", "2g", 0, 0, 0.2519], ["Mg", "3j", 0.8372, 0.1628, 0], ["Mg", "3k", 0.8316, 0.1684, 0.5], ["Mg", "6n", 0.5016, 0.4984, 0.2369], ["Si", "1c", "1/3", "2/3", 0], ["Bi", "1d", "1/3", "2/3", 0.5]]}}, "values": {"formation_energy_eV_per_atom": 0.012, "energy_above_hull_meV_per_atom": 101, "cohesive_energy_eV_per_atom": 1.92, "band_gap_eV": 0.0, "states_at_fermi_level_per_eV_per_atom": 0.37, "unenhanced_sommerfeld_coefficient_mJ_per_K2_per_mol_of_atoms": 0.88, "density_g_per_cm3": 2.7, "volume_Å3_per_atom": 22.18, "magnetic_order": "none", "formation_energy_with_spin_orbit_eV_per_atom": 0.017, "band_gap_with_spin_orbit_eV": 0.0, "states_at_fermi_level_with_spin_orbit_per_eV_per_atom": 0.38, "dimensions_of_bonding": 3, "is_polar": false, "nearest_neighbours_Å": {"Mg–Si": 3.06, "Mg–Mg": 3.07, "Mg–Bi": 3.15}, "neighbours": {"Mg1": "12 Mg at 3.15 Å [anticuboctahedron]", "Mg2": "10 Mg at 3.07 to 3.20 Å and 2 Si at 3.15 Å [anticuboctahedron]", "Mg3": "10 Mg at 3.14 to 3.25 Å and 2 Bi at 3.15 Å [anticuboctahedron]", "Mg4": "1 Si at 3.06 Å, 10 Mg (2 at 3.07, 6 at 3.15 and 2 at 3.25 Å) and 1 Bi at 3.25 Å", "Si": "12 Mg (6 at 3.06 and 6 at 3.15 Å) [anticuboctahedron]", "Bi": "12 Mg (6 at 3.15 and 6 at 3.25 Å) [anticuboctahedron]"}, "lowest_mixture_of_other_formulas": [{"formula": "Mg", "share_of_atoms": 0.656}, {"formula": "Mg2Si", "space_group": "Fm-3m", "share_of_atoms": 0.188, "formation_energy_eV_per_atom": -0.204, "structure_is_from": "the Materials Project"}, {"formula": "Mg3Bi2", "space_group": "Ia-3", "share_of_atoms": 0.156, "formation_energy_eV_per_atom": -0.324, "structure_is_from": "the Materials Project"}], "energy_above_that_mixture_meV_per_atom": 101}, "notes_on_the_results": {"notes": ["Learned potentials relaxed some other structures of this formula and put them higher, and DFT didn't calculate them, so one may still be lower. The nearest is in space group Amm2, and is estimated to lie about 15 meV per atom higher.", "No moments survive from a start with parallel spins."]}, "run_times": {"relaxation_and_ground_state": ["The learned potential PET-MAD, first guess at the structure, which DFT may not use (16 atoms): 19 s on 4 vCPUs (AMD EPYC).", "r²SCAN single point, 3 runs (16 atoms): from 29 s (144 k-points, light settings) to 48 s (144 k-points, spin-polarised, light settings) on 4 vCPUs (Intel Xeon), summing to 1.9 min.", "r²SCAN relaxation, 2 runs (16 atoms): 24 s (144 k-points, 5 steps) and 32 s (847 k-points, 4 steps) on 16 vCPUs (Intel Xeon).", "r²SCAN single point with band energies (16 atoms, 196 k-points, bands at 88 k-points): 23 s on 16 vCPUs (Intel Xeon).", "r²SCAN single point with density of states (16 atoms, 75 k-points, 600-point k-mesh for the density of states): 12 s on 16 vCPUs (AMD EPYC).", "r²SCAN+SOC single point with density of states (16 atoms, 75 k-points, 600-point k-mesh for the density of states): 47 s on 16 vCPUs (Intel Xeon).", "Together these used 46 vCPU-minutes."]}}